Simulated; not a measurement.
{"formula": "TaFeIrPt", "space_group": "Pmmm", "property": "electric field gradients and quadrupole couplings", "method": {"name": "r²SCAN", "program": "dft", "known_error": "These runs use the DFT code's usual PAW data, as the ground state did."}, "notes": ["The gradients are for atoms at rest. Vzz is the tensor's principal value of largest size. A coupling is the size of eQVzz/h, for the isotope's tabulated quadrupole moment Q (Stone, IAEA, INDC(NDS)-0833, 2021).", "Spin–orbit coupling is left out, which can move the gradients at and beside Ta, Ir and Pt. In our tests it moved some heavy elements' by next to nothing, and Bi's in Bi₂Se₃ by over half.", "We haven't compared a gradient at Pt with measurement, so the known error doesn't cover it.", "The gradients are those of the magnetic state, whose order, uneven filling of the orbitals or slight distortion can give a site a gradient or an asymmetry that the structure's symmetry forbids. Where it makes a site's atoms differ, the largest is given. An NQR line leaves out the hyperfine field of that order, which would split it.", "The remaining notes are on the crystal's structure and ground state.", "r²SCAN puts the magnetic metals Cr, Fe and Co too low in energy beside many of their compounds, so one that has been made can seem unstable, most of all where that element is among its competing phases.", "r²SCAN can give a metal moments that are too large, or that the real one lacks, and can choose the wrong order."], "caution": "Some of these results are doubtful; see the notes after them.", "values": {"sites": {"Ta": {"Vzz_1e21_V_per_m2": 3.91, "asymmetry": 0.72, "isotope": "181Ta", "quadrupole_coupling_size_MHz": 300, "highest_NQR_line_MHz": 60.8}, "Fe": {"Vzz_1e21_V_per_m2": 4.37, "asymmetry": 0.4}, "Ir": {"Vzz_1e21_V_per_m2": 3.96, "asymmetry": 0.94, "Vzz_axis": "along b", "isotope": "191Ir", "quadrupole_coupling_size_MHz": 78.0, "highest_NQR_line_MHz": 44.4}, "Pt": {"Vzz_1e21_V_per_m2": 7.95, "asymmetry": 0.49}}}, "structure": {"cell": {"a": 3.847, "b": 3.838, "c": 3.945}, "sites": [["Ta", "1a", 0, 0, 0], ["Fe", "1d", 0.5, 0, 0.5], ["Ir", "1f", 0.5, 0.5, 0], ["Pt", "1g", 0, 0.5, 0.5]], "relaxed_in": "r²SCAN", "starting_structure": "a calculated one from the Alexandria database"}, "ground_state": {"method": "r²SCAN", "program": "dft", "energy_above_hull_meV_per_atom": 42, "magnetic_order": "ferromagnetic"}, "notes_on_the_results": {"notes": ["By Löwdin's projections in the DFT code, Ir's d orbitals hold 8.03 electrons, and dxy + dx²−y² − (dxz + dyz)/2 − dz² is −0.03, with z along the axis of Vzz. These counts move charge from anions to cations, so they compare only between sites with like neighbours, and to about 0.03 electron. A positive imbalance makes Vzz more positive, but uneven p orbitals, which aren't counted, often outweigh it.", "The gradient at Pt is what is left of large parts that cancel.", "The gradient at Ir is less sure than the known error says.", "At Ta, Fe and Pt, a coarser mesh of k-points may change the gradient by up to a quarter, or by 0.04 × 10²¹ V/m² where it is small.", "Where the asymmetry is near 1, Vzz's sign and axis say little."]}, "run_times": {"this_property": ["r²SCAN single point with electric field gradients (4 atoms, 16,758 k-points, spin-polarised): 2.4 min on 16 vCPUs (Intel Xeon).", "r²SCAN single point with electric field gradients on a coarser k-mesh as a check (4 atoms, 6,656 k-points, spin-polarised): 31 s on 16 vCPUs (Intel Xeon).", "r²SCAN single point (4 atoms, 3,456 k-points, spin-polarised): 46 s on 16 vCPUs (AMD EPYC).", "Together these used 59 vCPU-minutes."]}}